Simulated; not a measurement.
{"formula": "SrMgIn", "space_group": "P4/nmm", "property": "orbital make-up of the electronic states", "method": {"name": "r²SCAN, with Löwdin's projections of the states", "program": "our DFT code", "known_error": "In our tests on 61 crystals, our DFT code and VASP agreed within 0.05 eV on a centre and 1 point on a share nine times in ten, but another choice of orbitals often changes a share by 10 to 60% of itself, and typically moves a centre by 0.1 eV, or by 0.3 for an early metal's d and 0.7 for a metal's p."}, "notes": ["Our DFT code projects the states on free atoms' orbitals, made orthogonal by Löwdin's method, and our own script averages over energy, so counts and shares are approximate.", "A shell's centre is the mean energy of the middle 80% of its filled states, over all its element's atoms, and its marks are the means around their 10% and 90% points. Its count includes its share of the bonds, so a formally empty shell has one too.", "Energies are from the Fermi level, and states are counted down to −17 eV. A shell may have gaps between its marks, so its centre is a mean and needn't be a level. Weight in a distant band can pull a mark far out, and the centre too.", "Densities of states are of both spins, and are converged to about 5%, except beside narrow peaks and in dips. Those at the Fermi level are averaged over about 0.1 eV, so beside a steep edge they take in its tail.", "The rest of the states lies in shells that aren't named, such as most elements' outer s, or in no orbital, as between the atoms. Most metals' empty p shells aren't projected on, so their neighbours' counts and shares take in part of that weight.", "The empty d shell of Sr is projected on for the shares, and not for the counts.", "The d shell of Sr is wide enough to take in part of the neighbours' states, so its weight at the Fermi level can be too high.", "These states are calculated without spin–orbit coupling, which would split In 5p."], "caution": "The crystal's structure or ground state is in some doubt; see the notes after the results.", "values": {"filled_shells": {"In 5s": {"electrons_per_atom": 1.6, "centre_eV": -5.31, "lower_mark_eV": -6.5, "upper_mark_eV": -2.3}, "In 5p": {"electrons_per_atom": 3.6, "centre_eV": -1.32, "lower_mark_eV": -2.8, "upper_mark_eV": -0.3}}, "states_at_the_fermi_level_per_eV_per_atom": 0.56, "mean_states_per_eV_per_atom_in_ranges_from_the_fermi_level": {"−1.5 to 0 eV": 0.64, "−0.3 to 0 eV": 0.58, "0 to 0.3 eV": 0.55, "0 to 1.5 eV": 0.47}, "shares_at_the_fermi_level_percent": {"In 5p": 62, "Sr 4d": 29, "In 5s": 1, "the rest": 8}, "states_at_the_fermi_level_per_eV_per_atom_of_its_element": {"Sr 4d": 0.48, "In 5s": 0.023, "In 5p": 1.03}}, "structure": {"origin_choice": 2, "cell": {"a": 4.823, "c": 8.046}, "sites": [["Sr", "2c", 0.25, 0.25, 0.3355], ["Mg", "2a", 0.75, 0.25, 0], ["In", "2c", 0.25, 0.25, 0.7782]], "relaxed_in": "r²SCAN", "starting_structure": "a calculated one from the Alexandria database"}, "ground_state": {"method": "r²SCAN", "program": "our DFT code", "energy_above_hull_meV_per_atom": 0, "magnetic_order": "none"}, "notes_on_the_results": {"notes": ["Within 1.5 eV of the Fermi level the density of states, per eV and atom and averaged over about 0.1 eV, is highest (0.95) at +1.40 eV. Within 1.5 eV of the Fermi level it is lowest (0.20) at +0.75 eV.", "The remaining notes are on the crystal's structure and ground state.", "Learned potentials relaxed some other structures of this formula and put them higher, and DFT didn't calculate them, so one may still be lower."]}, "run_times": {"this_property": ["Our DFT code, r²SCAN single point with density of states, 2 runs (6 atoms, 320 k-points, 1,568-point k-mesh for the density of states): 34 to 35 s each on 4 vCPUs (AMD EPYC).", "Of these, the runs added for the analysis of the shells (methods run: r²SCAN) used 2.3 vCPU-minutes.", "Of these, the runs added for the analysis of the Fermi level (methods run: r²SCAN) used 2.3 vCPU-minutes.", "A calculation may also rest on runs that weren't added for it."]}}